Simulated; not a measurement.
{"formula": "VB2", "space_group": "P6/mmm", "property": "relaxed structure and ground state", "method": {"name": "r²SCAN+D3", "program": "dft", "in_general": "The crystal is relaxed with density functional theory in a plane-wave PAW code, using r²SCAN+D3, with spin. That is r²SCAN, a meta-GGA functional, with the D3(BJ) correction for dispersion forces. DFT starts from a learned potential's guess (PET-MAD or PET-OMat) where that lies near the starting structure, and from the starting structure too where the guess goes far. A few collinear magnetic orders are tried wherever a moment survives, and the relaxation keeps the starting symmetry unless such an order lowers it. All this is at 0 K, for perfectly ordered crystals, without zero-point energy, spin–orbit coupling or a Hubbard U. D3 adds an attraction between pairs of atoms, whose strength goes by their elements and their numbers of neighbours. It is used with Becke–Johnson damping and without its three-body term. D4 has one, but its pair terms differ too, since they depend on charges and have other fitted numbers. In the binding between layers, chains or molecules, that difference outweighed the triples in about half of 38 crystals that we compared. For some elements the pairs' strength can change abruptly with the number of neighbours, which put steps of up to 75 meV per atom in the energies of their measured crystals as we scaled the cells. Such steps turned up with Cr, Mn, Fe, Co, Ni, Ge, Mo, Tc, Ru, Pd, In, Sn, W, Re, Tl and Pb, though seldom with some of them."}, "values": {"volume_Å3_per_atom": 7.64, "density_g_per_cm3": 5.26, "formation_energy_eV_per_atom": -0.802, "band_gap_eV": 0.0, "magnetic_order": "none"}, "structure": {"cell": {"a": 2.973, "c": 2.994}, "sites": [["V", "1a", 0, 0, 0], ["B", "2d", "1/3", "2/3", 0.5]], "relaxed_in": "r²SCAN+D3", "starting_structure": "a measured one from the Crystallography Open Database", "before_relaxation": {"space_group": "P6/mmm", "cell": {"a": 2.998, "c": 3.056}, "sites": [["V", "1a", 0, 0, 0], ["B", "2d", "1/3", "2/3", 0.5]]}}, "measured": ["Measured at 295 K: a = 2.998 Å and c = 3.056 Å (Terlan et al., Acta Crystallographica B, 2015; COD 2107290). The relaxed volume is 3.7% smaller."], "notes_on_the_results": {"notes": ["Relaxed VB₂: space group P6/mmm, 3 atoms in the primitive cell, 7.64 Å³ per atom, 5.26 g/cm³", "Neighbours: V has 12 B at 2.28 Å and 8 V (6 at 2.97 and 2 at 2.99 Å). B has 3 B at 1.72 Å and 6 V at 2.28 Å.", "Formation energy: −0.802 eV per atom, from bcc V (space group Im-3m) and α-rhombohedral B (space group R-3m).", "Magnetism: no moments. No lower state came from starting with parallel or opposed spins.", "Band gap (r²SCAN+D3): none, so it is a metal. The density of states at the Fermi level, averaged over about 0.1 eV, is 0.39 per eV per atom."]}, "run_times": {"this_calculation": ["r²SCAN+D3 single point, 8 runs: from 1 s (3 atoms, 12×12×12 k-mesh, light settings) to 9 s (6 atoms, 864 k-points, spin-polarised, light settings) on 4 vCPUs (AMD EPYC), summing to 40 s.", "r²SCAN+D3 relaxation, 2 runs (3 atoms, 5 steps): 6 s (1,764 k-points) and 18 s (22×22×22 k-mesh) on 4 vCPUs (AMD EPYC).", "r²SCAN+D3 single point with band energies (3 atoms, 13×13×13 k-mesh, bands at 632 k-points): 3 s on 4 vCPUs (AMD EPYC).", "s-dftd3, D3 dispersion energies at several volumes (3 atoms): 1 s on 4 vCPUs (AMD EPYC).", "Together these used 4.5 vCPU-minutes."]}}